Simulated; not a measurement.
{"title": "Dissociative adsorption, on bare cubic TaN(100), distorted: ZnEt₂ dissociates at its bond to Et", "sort": "dissociative adsorption", "process": "Steps of this sort occur in chemical vapour and atomic layer deposition. These molecules and this surface are one of many combinations that were calculated for comparison, and need not be a working process.", "equation": "ZnEt₂ → ZnEt* + Et*", "notation": "A star marks what is bound to the surface. Et is ethyl.", "surface": "bare cubic TaN(100), distorted", "molecules": ["ZnEt₂, diethylzinc (DEZ)"], "series": [{"series": "on several surfaces: ZnEt₂ dissociates at its bond to Et", "what_changes": "the surface", "here": "bare cubic TaN(100), distorted"}, {"series": "on bare cubic TaN(100), distorted: ZnEt₂ loses one Et after another, the first as it arrives from the gas", "what_changes": "the number of ligands already lost", "here": 0}], "method": {"slab": "The slab was cut from the bulk crystal, with 3 atomic layers. The lowest is held at the bulk's places. The best arrangements from annealing with the learned potential PET-MAD-S were at most 0.01 eV lower in DFT. The cell has r²SCAN+rVV10's own lattice constants. Real cubic TaN has vacancies. This perfect, thin slab distorts, which lifts one top N in four and lowers the energy by about 0.17 eV for each top Ta. That pattern is this cell's, not a measured one, and an adsorbate can change it. For this record DFT relaxed all but the 32 held atoms of the slab's 96 (Ta₄₈N₄₈), in a periodic cell of 12.41 by 12.41 Å at 90° (1.54 nm²) that is 22.5 Å high.", "dft": "Plane-wave PAW DFT in our DFT code, with a cutoff of 510 eV (around which the plane waves fade out), a 3×3 mesh of k-points centred on Γ, Gaussian smearing of 0.2 eV and a dipole correction. Each gas is one molecule in a box, at the same cutoff. Structures were converged on r²SCAN+rVV10's own forces, to 0.03 eV/Å unless a doubt says otherwise, by our optimiser, in which a learned potential only chooses the next point. Each energy is then a single point with a search for lower electronic states, magnetic ones included. The values in rev-vdW-DF2 and RPBE are such single points on r²SCAN+rVV10's structures, and not those methods' own minima or saddles. RPBE has no dispersion term, so can put a state that dispersion binds, as it does a large adsorbed molecule, far too high.", "search": "Paths were searched with the potential PET-MAD (PET-MAD-S 1.6, learned from r²SCAN without spin), with D3(BJ) added. From 16 choices of reacting atoms it relaxed 224 poses with the bonds half made, tried to climb from 32 of them to saddles, and drove the bonds from 20 other starts, and found 6 paths, repeats included. The choices were of these sorts: with the molecule's Zn brought to an N atom bonded to five Ta, and its C to a Ta atom bonded to five N; over one Ta atom; with the molecule's Zn brought to a Ta atom bonded to five N, and its C to a Ta atom bonded to five N. A second learned potential made 189 further searches for saddles and relaxed 200 poses of the adsorbed gas. 2 of the lowest paths were then tried in DFT. A path, or another reaction altogether, may exist.", "warnings": "The optimiser's points go through the program's interface for dynamics, which can warn of a trajectory's energy whenever the search jumps to an unrelated structure. A real change of electronic state at a given structure shows against its single point, and is then listed as a doubt."}, "known_errors": ["This sort of step missed our check against measurements. Against 10 barriers from the gas to the dissociation of H₂, CH₄ and NH₃ on elemental metals, derived from experiments, r²SCAN+rVV10 was off by 0.34 eV on average (55% of their mean size), and too low in 9. Of 24 differences over 0.3 eV between those cases, r²SCAN+rVV10 had the right sign in 24, and was off by 0.26 eV (35%) on average. Most of the references are for a rigid face, where ours relaxes. That of H₂ on Ru is on the way in from the gas, where ours is a later saddle. No precursor was checked.", "In 97 random steps of this kind, searched with one potential, a second search with twice the tries found a path more than 0.1 eV lower, or one with no barrier, in 16, where barriers averaged 0.9 eV. Three slower ones hadn't ended, and neither search can find a mechanism that wasn't among its routes.", "On our structures, mostly of non-metals, VASP's single points repeated 133 of r²SCAN+rVV10's barriers to 0.008 eV on average (1% of their mean size), and 159 reaction energies to 0.012 eV (1%). A finer k-mesh moved such values by under 0.01 eV on average (under 1%), and by 0.17 eV at most.", "This face's energies depend on the slab's thickness. Molecules and reactions weren't tested so. ", "Energies are electronic ones, extrapolated to no smearing, with no zero-point, thermal or entropy terms and no spin–orbit coupling. They hold for this slab and coverage, and the slab's size wasn't varied for this case."], "doubts": ["Some of these results are doubtful; see the notes after them."], "reacting_bonds": {"where_the_product's_search_began": "with the molecule's Zn brought to an N atom bonded to five Ta, and its C to a Ta atom bonded to five N", "bonds_to_break": ["Zn97–C99"], "pairs_that_the_search_drew_together": ["Zn97–N89", "C99–Ta74"]}, "outcome": "No path for this step was found, so the barrier is unknown. One search ended thus: “The search hadn't ended after 74 DFT calculations.” The product is the lowest that a separate search with the potential found, relaxed by DFT.", "values": [{"quantity": "barrier", "definition": "No path was found.", "eV": null}, {"quantity": "adsorption energy", "definition": "The energy of the adsorbed complex less that of the reactants apart. It's negative where the gas binds, before it reacts. Only places near the reacting sites were searched.", "eV": {"r²SCAN+rVV10": -1.61, "rev-vdW-DF2": -1.14, "RPBE": 0.36}, "agreement": "The slab's 2 methods with dispersion agree on the sign, and span 0.47 eV, or 29% of r²SCAN+rVV10's value. RPBE, without dispersion, has the opposite sign to r²SCAN+rVV10."}, {"quantity": "reaction energy", "definition": "The energy of the surface after the step less that of the reactants apart. It's negative where the step releases energy.", "eV": {"r²SCAN+rVV10": -1.69, "rev-vdW-DF2": -1.29, "RPBE": -0.15}, "agreement": "The slab's 2 methods with dispersion agree on the sign, and span 0.40 eV, or 24% of r²SCAN+rVV10's value. RPBE, without dispersion, has the same sign as r²SCAN+rVV10."}], "notes": ["rev-vdW-DF2's values are less sure, since the program warned of the surface after the step (density in vacuum).", "In rev-vdW-DF2 the atoms' moments differ much from r²SCAN+rVV10's in the surface before the step, the adsorbed complex and the surface after the step.", "RPBE's values are less sure, since the program warned of the surface after the step (density in vacuum).", "In RPBE the atoms' moments differ much from r²SCAN+rVV10's in the surface before the step and the surface after the step."], "states": {"about": "All of these are r²SCAN+rVV10's, unless a key names another method. An atom's number is its place in the cell, and a bonded neighbour is any atom within about 1.3 times the sum of the covalent radii, which at a saddle can be a mere contact. Energies count from the surface before the step, with any arriving gas far away. Stiff vibrations are the harmonic ones above 1300 cm⁻¹, of the atoms around the reacting bonds alone. Atoms' moments are Hirshfeld's. Where a molecule has no bound empty level, its LUMO is a state of its box. A d band's centre is taken from 10 eV below the Fermi level to 5 eV above. The dipole is the whole cell's, and is positive where its positive end is on top.", "in_order": [{"state": "the surface before the step", "is": "a minimum", "bonded_neighbours_Å": {"Ta74": "N58 2.12, N90 2.15, N89 2.19, N86 2.20, N85 2.38", "N89": "Ta73 2.19, Ta74 2.19, Ta78 2.21, Ta77 2.21, Ta46 2.36"}, "bader_charges_e": {"Ta74": 1.82, "N89": -1.76}, "moments_muB": {"cell": 0.12, "Ta74": -0.01, "N89": 0.0}, "work_function_eV": 3.34, "d_band_centres_from_the_fermi_level_eV": {"Ta74": -0.02}, "dipole_e_Å": 0.33}, {"state": "the arriving gas", "is": "a molecule of ZnC₄H₁₀", "lengths_Å": {"Zn97–C99": 1.93}, "stiff_vibrations_per_cm": [1446, 3009, 3037], "bonded_neighbours_Å": {"Zn97": "C99 1.93, C106 1.93", "C99": "H104 1.10, H103 1.10, C98 1.53, Zn97 1.93"}, "bader_charges_e": {"Zn97": 0.78, "C99": -0.31}, "homo_lumo_gap_eV": {"r²SCAN+rVV10": 5.15}}, {"state": "the adsorbed complex", "is": "a minimum off the path, the lowest that was found with the gas whole, which may lie at another site", "energy_eV": -1.61, "lengths_Å": {"Zn97–C99": 2.02, "Zn97–N89": 2.03, "Zn97–Ta77": 3.01}, "stiff_vibrations_per_cm": [1440, 2879, 2992], "bonded_neighbours_Å": {"Ta77": "N96 2.17, N61 2.19, N93 2.19, N89 2.27, N92 2.32, H103 2.22, C99 2.70", "N89": "Zn97 2.03, Ta46 2.11, Ta77 2.27, Ta74 2.31, Ta78 2.35, Ta73 2.47", "Zn97": "C106 2.01, C99 2.02, N89 2.03", "C99": "H104 1.10, H103 1.11, C98 1.53, Zn97 2.02, Ta77 2.70"}, "bader_charges_e": {"Ta77": 1.93, "N89": -1.8, "Zn97": 0.77, "C99": -0.4, "sum over the atoms from the gas": -0.17}, "moments_muB": {"cell": -0.32, "Ta77": 0.01, "N89": 0.0, "Zn97": 0.0, "C99": 0.0}, "work_function_eV": 3.24, "dipole_e_Å": 0.49, "other_bonds_since_the_reactants": "Ta74–C106, Ta74–H110, Ta77–C99 and Ta77–H103 formed, and Ta35–N94 and Ta41–N88 parted"}, {"state": "the surface after the step", "is": "a minimum", "energy_eV": -1.69, "lengths_Å": {"Zn97–C99": 3.37, "Zn97–N89": 3.25, "C99–Ta74": 2.22}, "stiff_vibrations_per_cm": [1421, 2949, 2985], "bonded_neighbours_Å": {"Ta74": "N89 2.19, N86 2.22, N90 2.23, N85 2.23, N58 2.36, C99 2.22", "N89": "Ta73 2.15, Ta78 2.16, Ta77 2.18, Ta74 2.19, Ta46 2.33", "Zn97": "C106 1.97, Ta78 2.66", "C99": "H103 1.10, H104 1.10, C98 1.53, Ta74 2.22"}, "bader_charges_e": {"Ta74": 2.11, "N89": -1.77, "Zn97": 0.29, "C99": -0.36, "sum over the atoms from the gas": -0.64}, "moments_muB": {"cell": 1.43, "Ta74": 0.01, "N89": 0.0, "Zn97": 0.01, "C99": 0.0}, "work_function_eV": 3.73, "dipole_e_Å": 0.0, "other_bonds_since_the_reactants": "Ta78–Zn97 formed"}]}, "structures": {"about": "Positions in Å of the reacting groups and the atoms that hold them, with the vacuum along +z. The slab is periodic in its plane, so two bonded atoms may be printed a cell apart. The minima and saddles are r²SCAN+rVV10's.", "the surface before the step": "Ta46 12.56 6.21 8.19; N58 10.85 7.58 8.15; Ta73 10.99 4.54 10.24; Ta74 10.99 7.87 10.24; Ta77 13.84 4.57 10.22; Ta78 13.84 7.84 10.22; N85 9.30 6.20 10.35; N86 9.32 9.31 10.35; N89 12.38 6.20 10.54; N90 12.44 9.31 10.92", "the surface after the step": "Ta46 12.58 6.22 8.26; N58 11.05 7.67 8.04; Ta73 10.95 4.64 10.18; Ta74 10.84 7.79 10.38; Ta77 13.87 4.70 10.22; Ta78 13.94 7.67 10.39; N85 9.30 6.18 10.43; N86 9.25 9.34 10.33; N89 12.35 6.22 10.57; N90 12.47 9.32 10.46; Zn97 13.94 7.60 13.05; C98 10.96 9.40 13.15; C99 10.63 8.03 12.57; H100 10.70 9.51 14.21; H101 12.03 9.63 13.06; H102 10.40 10.20 12.63; H103 9.59 7.77 12.84; H104 11.25 7.27 13.07; C105 12.74 6.81 15.63; C106 13.93 7.56 15.02; H107 12.68 5.78 15.28; H108 12.80 6.76 16.73; H109 11.79 7.28 15.39; H110 13.95 8.59 15.38; H111 14.87 7.10 15.33"}, "notes_on_the_results": {"doubts": ["By the adsorbed complex, Ta35–N94 parted too. The equation doesn't show that, and the energies include it.", "The program warned of the electronic state or energy of the adsorbed complex (changed order, unconfirmed state).", "The program warned of the electronic state or energy of the surface after the step (changed order, density in vacuum, unconfirmed state)."]}, "run_times": ["search for the step's paths with the learned potential PET-MAD and D3(BJ) (111 atoms): 2,782 s on 16 vCPUs (Intel Xeon).", "first guesses at the step's saddles with the learned potential PET-MAD and D3(BJ) (111 atoms): 460 s on 16 vCPUs (AMD EPYC).", "searches for saddles and their ends with a learned potential, and not DFT, 3 runs (111 atoms): 77 to 299 s each on one shared H100.", "turning groups about their bonds, with no energies: 3 s on 4 vCPUs (Intel Xeon).", "relaxations with a learned potential, and not DFT, 2 runs (111 atoms): 44 to 66 s each on one shared H100.", "checks of the proposed structures with the learned potential PET-MAD and D3(BJ) (111 atoms): 227 s on 8 vCPUs (AMD EPYC).", "r²SCAN+rVV10 relaxation in our DFT code, with the learned potential PET-MAD choosing the steps (96 atoms): 618 s on 16 vCPUs (AMD EPYC).", "a run of our DFT code that needed more memory (96 atoms): 10,564 s on 16 vCPUs (AMD EPYC).", "r²SCAN+rVV10 single point in our DFT code, with a search for lower electronic states, 6 runs (96 to 111 atoms): 2,057 to 5,516 s each on 32 vCPUs (AMD EPYC, Intel Xeon).", "r²SCAN+rVV10 relaxation of a molecule in our DFT code, with the learned potential PET-MAD choosing the steps (15 atoms): 26 s on 8 vCPUs (AMD EPYC).", "r²SCAN+rVV10 single point of a molecule in our DFT code, with a search for lower electronic states (15 atoms): 30 s on 8 vCPUs (AMD EPYC).", "r²SCAN+rVV10 search for saddles and their ends in our DFT code, with the learned potential PET-MAD choosing the steps (111 atoms): 54,383 s on 32 vCPUs (Intel Xeon).", "r²SCAN+rVV10 relaxation in our DFT code, with the learned potential PET-MAD choosing the steps, 5 runs (111 atoms): 3,236 to 11,755 s each on 32 vCPUs (AMD EPYC, Intel Xeon).", "search for the lowest product with the learned potential PET-MAD and D3(BJ) (111 atoms): 514 s on 16 vCPUs (AMD EPYC).", "rev-vdW-DF2 single point of a molecule in our DFT code, with a search for lower electronic states (15 atoms): 25 s on 8 vCPUs (Intel Xeon).", "RPBE single point of a molecule in our DFT code, with a search for lower electronic states (15 atoms): 13 s on 8 vCPUs (Intel Xeon).", "rev-vdW-DF2 single point in our DFT code, with a search for lower electronic states, 3 runs (96 to 111 atoms): 356 to 831 s each on 32 vCPUs (AMD EPYC, AMD EPYC 9755).", "RPBE single point in our DFT code, with a search for lower electronic states, 3 runs (96 to 111 atoms): 631 to 2,695 s each on 32 vCPUs (AMD EPYC, AMD EPYC 9755, Intel Xeon).", "r²SCAN+rVV10 force constants by finite differences in our DFT code, 2 runs (111 atoms): 7,360 to 21,038 s each on 32 vCPUs (AMD EPYC, Intel Xeon).", "r²SCAN+rVV10 force constants by finite differences in our DFT code (15 atoms): 313 s on 8 vCPUs (AMD EPYC 9755).", "r²SCAN+rVV10 force constants by finite differences in our DFT code (96 atoms): 5,064 s on 16 vCPUs (Intel Xeon)."]}